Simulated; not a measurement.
{"formula": "AuSnBi2", "space_group": "P4/nmm", "property": "Mössbauer parameters", "of": {"nucleus": "119Sn"}, "method": {"name": "r²SCAN+rVV10", "program": "dft", "known_error": "In our tests its isomer shifts missed 27 measured ones by 0.12 mm/s on average, and its splittings were typically a quarter off, and too large for tin(II)."}, "notes": ["The parameters are for atoms at rest. Velocities are for the γ ray of 23.87 keV. The splitting has the sign of eQVzz, for the excited level's tabulated quadrupole moment Q of −132 mb (Stone, IAEA, INDC(NDS)-0833, 2021).", "The isomer shift is against CaSnO₃ or SnO₂, from the density at the nucleus by a straight line that is fitted to the measured shifts of 27 sites. How well it ranks similar crystals hasn't been tested.", "Spin–orbit coupling is left out, which can move the gradients at and beside Au, Sn and Bi. In our tests it moved some heavy elements' by next to nothing, and Bi's in Bi₂Se₃ by over half."], "values": {"sites": {"Sn": {"isomer_shift_mm_per_s": 2.45, "quadrupole_splitting_mm_per_s": null}}}, "structure": {"origin_choice": 2, "cell": {"a": 3.983, "c": 14.395}, "sites": [["Au", "2c", 0.25, 0.25, 0.1089], ["Sn", "2c", 0.25, 0.25, 0.916], ["Bi", "2c", 0.25, 0.25, 0.3056], ["Bi", "2c", 0.25, 0.25, 0.5951]], "relaxed_in": "r²SCAN+rVV10", "starting_structure": "a calculated one from the Alexandria database"}, "ground_state": {"method": "r²SCAN+rVV10", "program": "dft", "energy_above_hull_meV_per_atom": 104, "magnetic_order": "none"}, "notes_on_the_results": {"notes": ["At Sn the calculation gives a quadrupole splitting of −0.02 mm/s, from Vzz = +0.22 along c (towards a neighbouring Au) and η = 0.74 (a coarser mesh of k-points changes it by 0.03 mm/s), with Vzz in 10²¹ V/m². The mesh changes the quadrupole splitting by more than its size, so it isn't given as a value.", "By Löwdin's projections, Sn's valence shell holds 1.74 s and 2.53 p electrons, of which the p orbital along the axis of Vzz holds 0.84 electrons, and the two across it 0.85 each on average. These counts move charge from anions to cations, so they compare only between sites with like neighbours, and to about 0.03 electron. In our tests an imbalance of under 0.2 electron followed the gradient poorly. In a few test crystals an s electron was worth about +3.6 mm/s of shift, and a p electron −0.4.", "The remaining notes are on the crystal's structure and ground state.", "The crystal's relaxation began in space group Pmmn with 8 atoms in the primitive cell, and ended within 0.03 Å of the higher symmetry of space group P4/nmm."]}, "run_times": {"this_property": ["r²SCAN+rVV10 single point with electric field gradients, 2 runs (8 atoms): 24 s (768 k-points) and 46 s (1,680 k-points) on 16 vCPUs (Intel Xeon).", "r²SCAN+rVV10 single point (8 atoms, 420 k-points): 12 s on 16 vCPUs (AMD EPYC).", "Together these used 22 vCPU-minutes."]}}